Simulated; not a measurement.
{"material": "amorphous SiO₂/largely crystalline HfO₂ with an oxide layer of 75% Y and 25% Nb", "family": "dipole layers between amorphous silica and largely crystalline hafnia", "design": {"dopant": "Nb", "codopant": "Y", "share": 75}, "added_cations_1e14_per_cm2": {"Nb": 1.81, "Y": 5.44}, "method": "Learned potentials made this structure. NEP89 quenched the two films, and PET-MAD relaxed them, and then, with every mass set to 25 u, melted the middle of the stack at 5000 K, held it at 3200 K for 4.5 ps, cooled it to 1400 K in 9 ps and then to 100 K, and relaxed it. r²SCAN at 500 eV (PAW, Γ point, dipole correction) then relaxed it for up to 12 steps, towards 0.12 eV/Å. Atoms tagged 0 stayed where the potentials put them, and those tagged 2 moved as one body. The undoped stacks' and crystalline oxides' values were calculated beforehand in the DFT code, with the same PAW files. A threshold shift is the vacuum step of a blank, which is the same stack with a layer of HfO₂, less this stack's.", "check_against_measurements": "This method missed its check: for six elements, differences between mean shifts were 0.32 V off, where 0.25 was allowed and predicting no change gives 0.44. That supports a large change's direction, and not its size. The other quantities are unchecked. No measured shift was compared for Nb. Measured with Y alone, in other stacks: −0.14 V for 0.1 nm of its oxide, and −0.22 V for 0.7 nm (Zheng et al., IEEE Transactions on Electron Devices, 2022).", "limits": "There is no silicon channel, gate metal or fixed charge, and the layer was put at the interface by hand. The potentials have no explicit long-range electrostatics. PET-MAD's energies favour large dipoles more than r²SCAN's do, so it probably exaggerates differences between layers. The slab's free faces can set its gap. The melt's height is fixed by an assumed volume for each oxide, which the added thickness mostly repeats.", "note": "This is one small glass. Its step scatters from glass to glass by 0.6 to 1.2 V, depending on the layer, so only the mean of many is a prediction. A state's shares are as the DFT code divides it among the atoms, and another division would give other shares.", "zero_of_the_shifts": "The blank only adds HfO₂ to HfO₂, which should shift nothing, yet its vacuum step lies 0.26 ± 0.05 V from that of the stack with no layer, for an unknown cause. So the zero of these shifts is unsure by about that much, and those from the blank were mostly more negative than the measured ones.", "threshold_shift_of_all_cells_V": {"mean": -0.374, "standard_error": 0.071, "cells": 128, "mean_from_the_stack_with_no_layer": -0.109}, "r2SCAN": {"vacuum_step_hafnia_less_silica_eV": -0.984, "slab_gap_eV": 3.975, "highest_filled_state_shares": {"O": 0.95, "Si": 0.0, "Hf": 0.04, "Y": 0.0, "Nb": 0.0}, "lowest_empty_state_shares": {"O": 0.35, "Si": 0.0, "Hf": 0.06, "Y": 0.03, "Nb": 0.56}, "threshold_shift_V": 0.217, "largest_force_left_eV_per_angstrom": 0.169, "dopants": {"Nb": {"effective_coordination_number": 4.51, "oxygen_bond_angstrom": 1.921, "share_of_its_oxygens_on_Si": 0.1, "share_of_its_oxygens_on_Hf": 0.5}, "Y": {"effective_coordination_number": 5.06, "oxygen_bond_angstrom": 2.245, "share_of_its_oxygens_on_Si": 0.36, "share_of_its_oxygens_on_Hf": 0.41}}, "Si_O_Si_bridges": 44, "oxygens_on_one_Si": 8, "O_O_bonds": 0}, "structure_from_the_learned_potentials": {"cell_angstrom": [10.5, 10.5, 30.0], "elements": "O Si Si O O Si Si O O Si O O O O O O Si Si O O O O O Si O O O O O Si O O Si Si Si O O O O O Si O Si O O Si O Si O O O O O O Si Si Si O Si O Si O O O O O Si Si Si O O O O O Hf O O O O O Hf O Hf O Hf O O O O Hf O O O O O Hf O Hf Hf O Hf O O Hf Hf O O O O Hf O O Hf O O Hf Hf O Hf Hf O Hf Hf O O O Hf O O O O Hf O Hf O O Hf Hf O O O O O O O Y Y O O Y O O O O Nb O O Y O O O Y O Nb O Y", "tags": "1000100101101101111100110000111110100111001011001001100111001011001001112222122121212212112222211222212112121122122112121111112121122112221111111111111111111111111111", "positions_angstrom": [[1.665, 5.925, 10.631], [0.858, 0.258, 6.879], [0.683, 7.931, 6.531], [0.767, 7.976, 8.162], [6.001, 2.544, 14.363], [5.648, 7.048, 6.786], [1.409, 3.101, 6.944], [8.231, 0.937, 15.847], [6.904, 7.275, 5.734], [2.58, 1.268, 12.398], [0.108, 9.501, 12.451], [8.52, 2.298, 8.407], [3.831, 1.944, 13.256], [5.822, 0.485, 12.33], [2.857, 6.079, 8.251], [2.714, 10.136, 12.588], [2.062, 6.374, 14.053], [5.29, 1.224, 13.718], [9.067, 7.557, 11.518], [1.809, 8.799, 10.539], [10.346, 3.455, 6.686], [1.143, 9.414, 5.997], [1.227, 3.452, 11.056], [9.399, 9.118, 11.378], [4.306, 6.373, 6.13], [8.108, 4.556, 7.185], [7.948, 8.412, 7.818], [8.141, 2.042, 5.934], [8.192, 10.129, 11.799], [7.836, 2.734, 9.809], [10.262, 5.017, 12.38], [5.133, 5.35, 12.555], [5.128, 6.79, 11.834], [8.178, 8.204, 6.198], [6.777, 0.131, 11.081], [1.36, 10.481, 8.402], [1.685, 6.778, 6.003], [2.832, 1.609, 10.777], [6.413, 9.585, 9.857], [1.879, 7.633, 13.018], [8.206, 0.493, 6.487], [6.148, 6.028, 7.934], [8.977, 4.005, 12.317], [6.993, 0.261, 7.582], [2.223, 5.02, 13.093], [1.688, 8.972, 12.16], [1.627, 2.932, 8.531], [8.802, 3.104, 7.01], [9.925, 9.487, 9.897], [5.395, 8.51, 7.515], [6.852, 3.969, 9.436], [8.935, 3.116, 10.93], [4.134, 6.705, 10.518], [9.749, 0.4, 7.001], [2.838, 5.842, 6.657], [2.337, 2.961, 9.998], [7.973, 6.43, 11.068], [6.548, 7.13, 11.108], [6.639, 9.308, 8.25], [1.596, 1.596, 6.311], [1.222, 4.874, 11.781], [2.412, 4.269, 6.371], [4.839, 7.963, 12.873], [6.95, 1.531, 10.338], [9.667, 7.594, 6.008], [8.064, 9.692, 5.492], [3.081, 5.739, 9.815], [0.899, 9.18, 9.252], [7.376, 5.182, 8.502], [8.342, 6.018, 9.52], [1.18, 1.673, 13.038], [3.469, 4.137, 9.922], [4.528, 6.536, 22.696], [4.198, 8.285, 24.507], [3.049, 10.036, 24.081], [7.006, 4.786, 24.461], [8.346, 4.78, 20.23], [9.451, 8.288, 24.504], [7.049, 10.039, 22.502], [7.081, 8.637, 16.035], [0.385, 1.286, 22.975], [2.67, 9.084, 15.822], [5.642, 4.785, 22.983], [8.494, 8.373, 20.553], [3.052, 3.035, 24.079], [1.754, 4.791, 24.457], [3.48, 6.39, 14.877], [7.055, 6.53, 22.5], [5.801, 3.232, 18.73], [7.266, 9.986, 20.387], [4.525, 3.036, 22.688], [4.524, 10.038, 22.697], [9.776, 6.539, 22.691], [1.753, 1.286, 24.447], [9.45, 4.791, 24.508], [2.216, 10.068, 20.38], [3.148, 8.208, 20.517], [8.305, 6.536, 24.084], [5.64, 1.288, 22.986], [9.448, 1.282, 24.503], [8.304, 3.037, 24.089], [6.365, 9.381, 18.669], [1.8, 3.04, 22.495], [1.895, 3.14, 20.362], [4.549, 4.788, 19.368], [7.055, 3.036, 22.503], [3.688, 9.976, 18.855], [9.776, 3.04, 22.699], [0.606, 1.39, 20.879], [9.885, 1.378, 19.233], [9.77, 10.036, 22.686], [7.009, 8.285, 24.453], [9.551, 4.744, 18.627], [1.8, 10.033, 22.494], [1.804, 6.535, 22.495], [7.153, 2.925, 20.284], [7.371, 6.623, 20.412], [4.194, 1.29, 24.507], [4.671, 8.19, 19.029], [3.052, 6.535, 24.082], [3.129, 1.391, 20.41], [4.335, 1.515, 18.674], [1.925, 6.459, 20.382], [4.711, 7.726, 17.044], [0.641, 4.813, 20.875], [3.274, 3.305, 18.77], [0.391, 4.79, 22.98], [3.161, 4.81, 20.807], [1.757, 8.288, 24.451], [8.554, 6.832, 18.58], [0.649, 8.314, 20.64], [8.303, 10.035, 24.083], [7.006, 1.29, 24.462], [9.999, 8.22, 18.951], [5.91, 8.242, 20.852], [4.196, 4.782, 24.502], [0.389, 8.289, 22.976], [5.638, 8.287, 22.983], [8.791, 10.119, 18.414], [5.886, 1.231, 20.592], [5.902, 4.691, 20.897], [8.426, 2.72, 18.595], [0.429, 3.132, 18.852], [0.509, 0.639, 15.79], [8.432, 1.198, 20.621], [6.858, 6.49, 16.925], [2.224, 7.046, 16.837], [0.752, 8.59, 17.425], [7.861, 5.168, 12.089], [4.663, 8.552, 14.907], [8.921, 3.002, 13.566], [0.581, 6.324, 18.728], [5.835, 4.815, 15.979], [3.032, 1.219, 17.117], [7.322, 10.245, 16.965], [8.43, 4.777, 16.992], [0.986, 6.305, 15.223], [7.085, 3.027, 16.433], [6.032, 1.085, 17.362], [5.963, 6.369, 18.952], [0.98, 0.08, 18.79], [9.879, 1.114, 13.964], [3.307, 6.371, 18.773], [1.76, 10.37, 16.839], [5.192, 0.093, 14.824], [4.566, 4.329, 14.193]]}, "structure_after_r2SCAN": {"cell_angstrom": [10.5, 10.5, 30.0], "elements": "O Si Si O O Si Si O O Si O O O O O O Si Si O O O O O Si O O O O O Si O O Si Si Si O O O O O Si O Si O O Si O Si O O O O O O Si Si Si O Si O Si O O O O O Si Si Si O O O O O Hf O O O O O Hf O Hf O Hf O O O O Hf O O O O O Hf O Hf Hf O Hf O O Hf Hf O O O O Hf O O Hf O O Hf Hf O Hf Hf O Hf Hf O O O Hf O O O O Hf O Hf O O Hf Hf O O O O O O O Y Y O O Y O O O O Nb O O Y O O O Y O Nb O Y", "tags": "1000100101101101111100110000111110100111001011001001100111001011001001112222122121212212112222211222212112121122122112121111112121122112221111111111111111111111111111", "positions_angstrom": [[1.469, 5.873, 10.506], [0.858, 0.258, 6.879], [0.683, 7.931, 6.531], [0.767, 7.976, 8.162], [5.988, 2.608, 13.978], [5.648, 7.048, 6.786], [1.409, 3.101, 6.944], [8.064, 0.92, 15.37], [6.904, 7.275, 5.734], [2.519, 1.203, 12.322], [0.082, 9.408, 12.411], [8.52, 2.298, 8.407], [3.736, 1.845, 13.232], [5.715, 0.412, 12.215], [2.857, 6.079, 8.251], [2.719, 10.077, 12.54], [1.95, 6.286, 13.833], [5.263, 1.252, 13.552], [8.839, 7.627, 11.507], [1.831, 8.81, 10.491], [10.346, 3.455, 6.686], [1.143, 9.414, 5.997], [1.072, 3.366, 10.95], [9.348, 9.129, 11.348], [4.306, 6.373, 6.13], [8.108, 4.556, 7.185], [7.948, 8.412, 7.818], [8.141, 2.042, 5.934], [8.204, 10.232, 11.766], [7.795, 2.715, 9.804], [10.139, 5.009, 12.293], [5.022, 5.284, 12.328], [5.085, 6.722, 11.627], [8.178, 8.204, 6.198], [6.751, 0.122, 11.025], [1.36, 10.481, 8.402], [1.685, 6.778, 6.003], [2.835, 1.593, 10.738], [6.441, 9.528, 9.857], [1.966, 7.565, 12.815], [8.206, 0.493, 6.487], [6.148, 6.028, 7.934], [8.812, 4.072, 12.358], [6.993, 0.261, 7.582], [2.107, 4.92, 12.913], [1.659, 8.941, 12.093], [1.627, 2.932, 8.531], [8.802, 3.104, 7.01], [9.913, 9.47, 9.883], [5.395, 8.51, 7.515], [6.852, 3.969, 9.436], [8.771, 3.048, 11.063], [3.916, 6.781, 10.495], [9.749, 0.4, 7.001], [2.838, 5.842, 6.657], [2.295, 2.937, 9.992], [7.892, 6.423, 10.968], [6.413, 6.918, 10.703], [6.639, 9.308, 8.25], [1.596, 1.596, 6.311], [1.064, 4.795, 11.643], [2.412, 4.269, 6.371], [5.04, 7.93, 12.647], [6.869, 1.507, 10.254], [9.667, 7.594, 6.008], [8.064, 9.692, 5.492], [2.948, 5.735, 9.806], [0.899, 9.18, 9.252], [7.376, 5.182, 8.502], [8.432, 5.948, 9.494], [1.076, 1.582, 12.839], [3.38, 4.155, 9.997], [4.25, 6.781, 22.103], [3.92, 8.53, 23.914], [2.771, 10.281, 23.488], [6.729, 5.031, 23.867], [8.11, 4.989, 19.674], [9.173, 8.534, 23.911], [6.771, 10.284, 21.908], [6.84, 8.65, 15.484], [0.108, 1.531, 22.381], [2.364, 9.318, 15.265], [5.364, 5.03, 22.389], [8.223, 8.57, 20.048], [2.774, 3.28, 23.485], [1.476, 5.036, 23.864], [3.339, 6.341, 14.67], [6.777, 6.775, 21.906], [5.578, 3.491, 18.274], [7.079, 10.236, 19.777], [4.247, 3.281, 22.094], [4.246, 10.283, 22.103], [9.498, 6.784, 22.098], [1.475, 1.531, 23.854], [9.172, 5.036, 23.914], [1.997, 10.353, 19.829], [2.888, 8.474, 19.96], [8.027, 6.781, 23.491], [5.362, 1.533, 22.392], [9.17, 1.527, 23.909], [8.026, 3.282, 23.496], [6.161, 9.62, 18.035], [1.522, 3.285, 21.901], [1.675, 3.358, 19.775], [4.324, 5.042, 18.813], [6.778, 3.281, 21.909], [3.462, 10.244, 18.286], [9.498, 3.285, 22.105], [0.366, 1.614, 20.302], [9.642, 1.58, 18.647], [9.492, 10.281, 22.093], [6.731, 8.53, 23.859], [9.445, 4.98, 18.158], [1.522, 10.278, 21.9], [1.526, 6.78, 21.901], [6.956, 3.172, 19.721], [7.104, 6.827, 19.835], [3.916, 1.535, 23.913], [4.421, 8.443, 18.502], [2.774, 6.78, 23.489], [2.927, 1.66, 19.881], [4.189, 1.799, 18.147], [1.686, 6.71, 19.826], [4.344, 8.033, 16.55], [0.357, 5.054, 20.257], [3.062, 3.548, 18.19], [0.113, 5.035, 22.386], [2.902, 5.039, 20.238], [1.479, 8.533, 23.858], [8.346, 7.034, 18.069], [0.386, 8.58, 20.085], [8.025, 10.28, 23.49], [6.728, 1.535, 23.868], [9.693, 8.5, 18.44], [5.658, 8.492, 20.246], [3.918, 5.027, 23.908], [0.112, 8.534, 22.383], [5.36, 8.532, 22.389], [8.605, 10.309, 18.022], [5.658, 1.431, 19.974], [5.669, 5.016, 20.33], [8.228, 2.953, 18.015], [0.239, 3.346, 18.272], [0.303, 0.98, 15.502], [8.207, 1.47, 20.076], [6.833, 6.603, 16.368], [1.928, 7.312, 16.454], [0.561, 8.904, 17.013], [7.744, 5.255, 12.094], [4.358, 8.635, 14.49], [8.75, 3.182, 13.696], [0.397, 6.564, 18.162], [5.81, 4.872, 15.562], [2.982, 1.473, 16.49], [6.795, 10.381, 16.251], [8.45, 5.018, 16.435], [0.782, 6.35, 14.89], [7.261, 3.207, 15.847], [5.865, 1.443, 16.868], [5.739, 6.608, 18.327], [0.865, 0.456, 18.23], [9.684, 1.169, 13.712], [3.095, 6.633, 18.273], [1.653, 10.66, 16.388], [5.339, 0.131, 14.725], [4.429, 4.326, 14.005]]}, "run_times": ["melt and quench of 2 cells with the learned potential PET-MAD, 64 runs (166 atoms): 2,129 to 5,341 s each on 4 vCPUs (AMD EPYC, Intel Xeon).", "r²SCAN relaxation, 128 runs (166 atoms): 112 to 781 s each on 16 vCPUs (AMD EPYC, Intel Xeon).", "HSE06 single point, 4 runs (166 atoms): 390 to 720 s each on 16 vCPUs (AMD EPYC, Intel Xeon)."]}